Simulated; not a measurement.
{"formula": "MgScGaO4", "space_group": "Imma", "property": "infrared spectrum", "method": {"name": "r²SCAN, from the harmonic vibrations at Γ and the Born charges", "program": "dft", "known_error": "In our tests of r²SCAN on 200 measured infrared and Raman lines of 41 crystals, half of the frequencies were within 1.6% and nine in ten within 7%, soft ones worst, but no intensity was compared with a measurement."}, "notes": ["By symmetry, the optical modes are 5Ag + 2B1g + 4B2g + 4B3g, seen in Raman spectra alone; 8B1u + 6B2u + 6B3u, seen in infrared spectra alone; and 4Au, seen in neither.", "Only a few kinds of bond are examined in naming a mode's motion, so it may also stretch others.", "The lines are at their harmonic, transverse frequencies. Stability away from Γ wasn't calculated. Intensities are areas, averaged over directions and for a mole of the formula as it's written. A relative one has the largest as 100, and is null where symmetry forbids the line. Brackets give the direction of the field that is absorbed. Only the main shares of the kinetic energy are given.", "The remaining notes are on the crystal's structure and ground state.", "The gap in r²SCAN is typically 20 to 30% too narrow, by our tests."], "structure": {"cell": {"a": 5.943, "b": 6.068, "c": 8.454}, "sites": [["Mg", "4c", 0.25, 0.25, 0.25], ["Sc", "4a", 0, 0, 0], ["Ga", "4e", 0, 0.25, 0.6293], ["O", "8h", 0, 0.007, 0.2468], ["O", "8i", 0.2435, 0.25, 0.0031]], "relaxed_in": "r²SCAN", "starting_structure": "a calculated one from the Alexandria database"}, "values": {"infrared_active_lines": 20, "strongest_line_cm-1": 369, "its_intensity_km_per_mol": 1383, "total_intensity_km_per_mol": 5590, "highest_polar_longitudinal_frequency_cm-1": 742, "lines": [{"frequency_cm-1": 152, "symmetry": "B2u (∥ b)", "relative_intensity": 0, "raman_active": false, "kinetic_energy": "Sc 65%, Mg 20%"}, {"frequency_cm-1": 154, "symmetry": "Au", "relative_intensity": null, "raman_active": false, "kinetic_energy": "Sc 66%, Mg 21%"}, {"frequency_cm-1": 176, "symmetry": "B3u (∥ a)", "relative_intensity": 1, "raman_active": false, "kinetic_energy": "Mg 61%, Sc 21%, O 17%"}, {"frequency_cm-1": 191, "symmetry": "B3g", "relative_intensity": null, "raman_active": true, "kinetic_energy": "Ga 80%, O 20%"}, {"frequency_cm-1": 202, "symmetry": "Ag", "relative_intensity": null, "raman_active": true, "kinetic_energy": "Ga 82%, O 18%"}, {"frequency_cm-1": 211, "symmetry": "B2u (∥ b)", "relative_intensity": 0, "raman_active": false, "kinetic_energy": "Sc 49%, Ga 38%"}, {"frequency_cm-1": 212, "symmetry": "B2g", "relative_intensity": null, "raman_active": true, "kinetic_energy": "Ga 83%, O 17%"}, {"frequency_cm-1": 232, "symmetry": "B1u (∥ c)", "relative_intensity": 3, "raman_active": false, "kinetic_energy": "Ga 44%, Sc 22%, O 21%"}, {"frequency_cm-1": 238, "symmetry": "B3u (∥ a)", "relative_intensity": 9, "raman_active": false, "kinetic_energy": "Ga 46%, O 33%, Mg 19%"}, {"frequency_cm-1": 301, "symmetry": "B1u (∥ c)", "relative_intensity": 9, "raman_active": false, "kinetic_energy": "Mg 51%, Sc 42%"}, {"frequency_cm-1": 307, "symmetry": "B1g", "relative_intensity": null, "raman_active": true, "kinetic_energy": "O 100%"}, {"frequency_cm-1": 309, "symmetry": "Au", "relative_intensity": null, "raman_active": false, "kinetic_energy": "Mg 67%, Sc 29%"}, {"frequency_cm-1": 334, "symmetry": "B2g", "relative_intensity": null, "raman_active": true, "kinetic_energy": "O 94%"}, {"frequency_cm-1": 356, "symmetry": "Ag", "relative_intensity": null, "raman_active": true, "kinetic_energy": "O 94%"}, {"frequency_cm-1": 369, "symmetry": "B2u (∥ b)", "relative_intensity": 100, "raman_active": false, "kinetic_energy": "O 64%, Mg 22%"}, {"frequency_cm-1": 372, "symmetry": "B3u (∥ a)", "relative_intensity": 34, "raman_active": false, "kinetic_energy": "O 57%, Mg 33%"}, {"frequency_cm-1": 373, "symmetry": "B3g", "relative_intensity": null, "raman_active": true, "kinetic_energy": "O 96%"}, {"frequency_cm-1": 384, "symmetry": "B1u (∥ c)", "relative_intensity": 77, "raman_active": false, "kinetic_energy": "O 53%, Mg 33%"}, {"frequency_cm-1": 391, "symmetry": "B2u (∥ b)", "relative_intensity": 9, "raman_active": false, "kinetic_energy": "O 68%, Mg 18%"}, {"frequency_cm-1": 392, "symmetry": "Au", "relative_intensity": null, "raman_active": false, "kinetic_energy": "O 85%"}, {"frequency_cm-1": 397, "symmetry": "B1g", "relative_intensity": null, "raman_active": true, "kinetic_energy": "O 100%"}, {"frequency_cm-1": 403, "symmetry": "B3u (∥ a)", "relative_intensity": 27, "raman_active": false, "kinetic_energy": "O 63%, Mg 31%"}, {"frequency_cm-1": 430, "symmetry": "B1u (∥ c)", "relative_intensity": 4, "raman_active": false, "kinetic_energy": "Sc 39%, Mg 30%, O 18%"}, {"frequency_cm-1": 443, "symmetry": "B3u (∥ a)", "relative_intensity": 5, "raman_active": false, "kinetic_energy": "Mg 37%, Sc 29%, O 18%"}, {"frequency_cm-1": 452, "symmetry": "B2u (∥ b)", "relative_intensity": 0, "raman_active": false, "kinetic_energy": "Sc 35%, O 25%, Mg 23%"}, {"frequency_cm-1": 474, "symmetry": "B2g", "relative_intensity": null, "raman_active": true, "kinetic_energy": "O 94%"}, {"frequency_cm-1": 486, "symmetry": "Au", "relative_intensity": null, "raman_active": false, "kinetic_energy": "O 99%"}, {"frequency_cm-1": 487, "symmetry": "Ag", "relative_intensity": null, "raman_active": true, "kinetic_energy": "O 91%"}, {"frequency_cm-1": 493, "symmetry": "B3g", "relative_intensity": null, "raman_active": true, "kinetic_energy": "O 86%", "motion": "stretches Ga–O"}, {"frequency_cm-1": 497, "symmetry": "B1u (∥ c)", "relative_intensity": 0, "raman_active": false, "kinetic_energy": "O 87%"}, {"frequency_cm-1": 526, "symmetry": "B1u (∥ c)", "relative_intensity": 12, "raman_active": false, "kinetic_energy": "Mg 48%, O 26%, Sc 25%"}, {"frequency_cm-1": 541, "symmetry": "B3u (∥ a)", "relative_intensity": 53, "raman_active": false, "kinetic_energy": "O 80%", "motion": "stretches Ga–O"}, {"frequency_cm-1": 548, "symmetry": "B1u (∥ c)", "relative_intensity": 32, "raman_active": false, "kinetic_energy": "O 62%, Sc 25%", "motion": "stretches Ga–O"}, {"frequency_cm-1": 549, "symmetry": "B2u (∥ b)", "relative_intensity": 26, "raman_active": false, "kinetic_energy": "O 86%", "motion": "stretches Ga–O"}, {"frequency_cm-1": 566, "symmetry": "B2g", "relative_intensity": null, "raman_active": true, "kinetic_energy": "O 96%", "motion": "stretches Ga–O"}, {"frequency_cm-1": 581, "symmetry": "Ag", "relative_intensity": null, "raman_active": true, "kinetic_energy": "O 97%", "motion": "stretches Ga–O"}, {"frequency_cm-1": 621, "symmetry": "B3g", "relative_intensity": null, "raman_active": true, "kinetic_energy": "O 98%"}, {"frequency_cm-1": 671, "symmetry": "B1u (∥ c)", "relative_intensity": 1, "raman_active": false, "kinetic_energy": "O 96%", "motion": "stretches Ga–O"}, {"frequency_cm-1": 711, "symmetry": "Ag", "relative_intensity": null, "raman_active": true, "kinetic_energy": "O 100%", "motion": "stretches Ga–O"}]}, "ground_state": {"method": "r²SCAN", "program": "dft", "energy_above_hull_meV_per_atom": 36, "magnetic_order": "none"}, "notes_on_the_results": {"notes": ["The Born charges, as means over directions and each element's atoms, are 2.06 for Mg, 3.72 for Sc, 3.07 for Ga and −2.21 for O. A line's dipole needn't follow from the mean Born charges, since their principal values run from −2.90 to −1.62 for O."]}, "run_times": {"this_property": ["r²SCAN DFPT Γ-point phonons, permittivity and Born charges with their ground state (14 atoms, 4×4×4 k-mesh, further k-points of its own for the field's response): 21 s on 16 vCPUs (AMD EPYC)."]}}